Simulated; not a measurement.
{"formula": "La2Fe3IrGe4", "space_group": "P-4m2", "property": "Mössbauer parameters", "of": {"nucleus": "193Ir"}, "method": {"name": "r²SCAN", "program": "dft", "known_error": "These runs use the DFT code's usual PAW data, as the ground state did."}, "notes": ["The hyperfine field rests on the calculated magnetic order, leaves out its orbital and dipolar parts, which can be as large, and isn't given as a value. It has hardly been tested at this nucleus, and may be several times off.", "Spin–orbit coupling is left out, which can move the gradients at and beside Ir. In our tests it moved some heavy elements' by next to nothing, and Bi's in Bi₂Se₃ by over half.", "The gradients are those of the magnetic state, whose order, uneven filling of the orbitals or slight distortion can give a site a gradient or an asymmetry that the structure's symmetry forbids.", "Where the asymmetry is near 1, the signs and Vzz's axis say little.", "The remaining notes are on the crystal's structure and ground state.", "r²SCAN puts the magnetic metals Cr, Fe and Co too low in energy beside many of their compounds, so one that has been made can seem unstable, most of all where that element is among its competing phases.", "r²SCAN can give a metal moments that are too large, or that the real one lacks, and can choose the wrong order."], "caution": "The crystal's structure or ground state is in some doubt; see the notes after the results.", "values": {"sites": {"Ir": {"isomer_shift_mm_per_s": -0.21, "quadrupole_splitting_mm_per_s": -0.15, "Vzz_1e21_V_per_m2": -0.84, "asymmetry": 0.9, "Vzz_axis": "at right angles to c", "contact_hyperfine_field_T": null}}}, "structure": {"cell": {"a": 4.17, "c": 10.639}, "sites": [["La", "2g", 0, 0.5, 0.2478], ["Fe", "1a", 0, 0, 0], ["Fe", "1b", 0.5, 0.5, 0], ["Fe", "1c", 0.5, 0.5, 0.5], ["Ir", "1d", 0, 0, 0.5], ["Ge", "2g", 0, 0.5, 0.6243], ["Ge", "2g", 0, 0.5, 0.8783]], "relaxed_in": "r²SCAN", "starting_structure": "a calculated one, made by putting other elements into a structure from the Materials Project or the Crystallography Open Database and relaxing it with the learned potential PET-OMat"}, "ground_state": {"method": "r²SCAN", "program": "dft", "energy_above_hull_meV_per_atom": 64, "magnetic_order": "antiferromagnetic"}, "notes_on_the_results": {"notes": ["The parameters are for atoms at rest. Velocities are for the γ ray of 73 keV. The splitting has the sign of eQVzz, for the ground level's tabulated quadrupole moment Q of +751 mb (Stone, IAEA, INDC(NDS)-0833, 2021).", "At Ir the calculation gives a contact hyperfine field of size 15.6 T.", "By Löwdin's projections in the DFT code, Ir's d orbitals hold 8.11 electrons, and dxy + dx²−y² − (dxz + dyz)/2 − dz² is +0.01, with z along the axis of Vzz. These counts move charge from anions to cations, so they compare only between sites with like neighbours, and to about 0.03 electron. A positive imbalance makes Vzz more positive, but uneven p orbitals, which aren't counted, often outweigh it.", "The isomer shift is against Ir metal, from the density at the nucleus by a straight line that is fitted to the measured shifts of 7 sites. So few sites make the known error itself unsure, and five of them are complex ions, which we calculated in salts of our own choice.", "The remaining notes are on the crystal's structure and ground state.", "In its magnetic order, a distortion strains the crystal by up to 1.3%, which is averaged out in the structure that is given."]}, "run_times": {"this_property": ["r²SCAN single point with electric field gradients (20 atoms, 540 k-points, spin-polarised): 8.0 min on 16 vCPUs (Intel Xeon).", "r²SCAN single point with electric field gradients on a coarser k-mesh as a check (20 atoms, 280 k-points, spin-polarised): 2.6 min on 16 vCPUs (Intel Xeon).", "r²SCAN single point (20 atoms, 288 k-points, spin-polarised): 4.2 min on 16 vCPUs (AMD EPYC).", "Together these used 4.0 vCPU-hours."]}}